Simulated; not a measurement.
{"material": "amorphous Si₇₃Y₂₇ oxynitride with 34% N", "family": "silicate glasses and oxynitrides", "design": {"base": "Si", "second": "Y", "second_percent": 27, "third": null, "third_percent": 0, "fourth": null, "fourth_percent": 0, "nitrogen": 34}, "nominal_atomic_percent": {"N": 20.89, "O": 40.56, "Si": 28.14, "Y": 10.41}, "method": "The learned potential PET-MAD-S 1.6 cooled 6 melts of about 98 atoms (starting temperature 3700 to 4200 K) at 80 to 93 K/ps, with its pressure corrected to DFT's, to 45% of their starting temperature, and then to 300 K in a few ps. r²SCAN+rVV10 then relaxed each glass's atoms and volume at 0 K. Springs kept the hot anions from pairing. So fast a quench leaves more disorder than a real glass has, and the composition may really crystallise or unmix. VASP then calculated the cells in r²SCAN+rVV10 at one k-point, without spin. A cell counts as relaxed if no force is over 0.15 eV/Å. A learned potential proposes how the ions follow a strain or a field, and directions in which it slides are pinned. That can leave one cell's modulus a fifth too high. The moduli are Voigt's averages, an upper bound. Neighbours are counted within 1.32 times the cation's usual distance to its three nearest anions, and their means are over the cations. The mean bond length averages each kind of bond's median. The formation energy is from the elements' crystals and molecules, whose runs had their own cutoff and k-meshes, with no correction. The electrons' responses are plain r²SCAN's. The spectrum is of independent electrons on a finer mesh, with the empty bands raised by HSE06's shift. Tauc's line is fitted where α is 30,000 to 200,000 per cm, and no gap is given where it ends well below the cells' lowest transitions. The index is at 633 nm, from ε∞ in a finite field, with that spectrum's dispersion.", "check_against_measurements": {"summary": "Against measurements on dense films and bulk glasses of oxides and oxynitrides, this method's mean error, and its root-mean-square error in a change, were: density 1% low and 5% (45 cases); Young's modulus 18% low and 21% (29 cases); index 1% high and 3% (34 cases); dielectric constant κ 3% low and 37% (76 cases); Tauc gap 13% low and 23% (31 cases, and 1 with no value). Over amorphous materials of all sorts, they were 1% high and 2% for 50 bond lengths, and 1% high and 13% for 53 coordination numbers. No formation energy or thermal conductivity was compared.", "properties": {"density": {"bar": "met", "least_change_taken_as_resolved": "12%"}, "Young's modulus": {"bar": "missed, with an error in a change of 21% (23% among films), against a bar of 11% and 64% for predicting no change", "least_change_taken_as_resolved": "26%"}, "refractive index": {"bar": "missed, with an error in a change of 4.1% among films, against a bar of 3.5% and 19% for predicting no change", "least_change_taken_as_resolved": "7%"}, "dielectric constant κ": {"bar": "missed, with an error in a change of 37% (45% among films), against a bar of 15% and 90% for predicting no change", "least_change_taken_as_resolved": "45%"}, "Tauc gap": {"bar": "missed, with an error in a change of 23%, against a bar of 9% and 39% for predicting no change", "least_change_taken_as_resolved": "26%"}, "mean bond length": {"bar": "missed, with an error in a change of 2.7% among films, against a bar of 2% and 22% for predicting no change", "least_change_taken_as_resolved": "4%"}, "mean coordination number": {"bar": "missed, with an error in a change of 13% (15% among films), against a bar of 10% and 69% for predicting no change", "least_change_taken_as_resolved": "17%"}}}, "density_g_per_cm3": {"mean": 3.503, "standard_error": 0.044, "cells": 6}, "youngs_modulus_gpa": {"mean": 135.236, "standard_error": 5.735, "cells": 6}, "refractive_index": {"mean": 1.836, "standard_error": 0.014, "cells": 4}, "static_dielectric_constant": {"mean": 9.243, "standard_error": 0.368, "cells": 4}, "tauc_gap_ev": {"mean": 4.991, "standard_error": 0.052, "cells": 4}, "mean_coordination": {"mean": 4.656, "standard_error": 0.034, "cells": 6}, "mean_bond_length_angstrom": {"mean": 1.926, "standard_error": 0.008, "cells": 6}, "formation_energy_ev_per_atom": {"mean": -2.513, "standard_error": 0.009, "cells": 6}, "reuss_lower_bound_on_youngs_modulus_gpa": 130.476, "neighbours": {"N": {"Si": {"number": 2.341, "median_distance_angstrom": 1.716}, "Y": {"number": 1.016, "median_distance_angstrom": 2.42}}, "O": {"Si": {"number": 1.586, "median_distance_angstrom": 1.646}, "Y": {"number": 1.109, "median_distance_angstrom": 2.324}}, "Si": {"N": {"number": 1.735, "median_distance_angstrom": 1.716}, "O": {"number": 2.283, "median_distance_angstrom": 1.646}}, "Y": {"N": {"number": 2.049, "median_distance_angstrom": 2.42}, "O": {"number": 4.344, "median_distance_angstrom": 2.324}}}, "spectrum": {"note": "Near and below the gap it includes the defect states that so fast a quench leaves.", "photon_energy_ev": [4.0, 4.5, 5.0, 5.5, 6.0, 6.5, 7.0, 7.5, 8.0], "epsilon_2": [0.0, 0.001, 0.037, 0.148, 0.46, 0.856, 1.328, 1.779, 2.384]}, "notes_on_the_results": {"remarks": ["HSE06's highest filled and lowest empty levels at Γ, which may be a defect's, lie 4.61, 4.70, 4.76, 3.97 eV apart in the cells. It puts the six levels on each side of the gap 0.99 eV further apart, on average, than r²SCAN does.", "Tauc's line is fitted to the cells' mean r²SCAN spectrum of independent electrons, raised by that much, where α is 30,000 to 200,000 cm⁻¹. α first reaches 10,000 cm⁻¹ at 5.25 eV and 100,000 cm⁻¹ at 6.35 eV.", "The cells' own indices are 1.854, 1.830, 1.861, 1.800, and those cells' mean density is 3.522 g/cm³."]}, "run_times": ["melt and quench on the learned potential PET-MAD-S 1.6 (with VASP's single points, to correct its pressure), 6 runs (96 to 104 atoms): 5,177 to 7,464 s each on 4 vCPUs (AMD EPYC).", "r²SCAN+rVV10 relaxation in VASP, 6 runs (96 to 104 atoms): 205 to 1,024 s each on 16 vCPUs (AMD EPYC, Intel Xeon).", "r²SCAN response to a field in VASP, 4 runs (96 to 101 atoms): 662 to 1,798 s each on 16 vCPUs (AMD EPYC, Intel Xeon).", "r²SCAN+rVV10 force constants in VASP, 4 runs (96 to 101 atoms): 414 to 732 s each on 16 vCPUs (AMD EPYC, Intel Xeon).", "r²SCAN+rVV10 elastic constants in VASP, 6 runs (96 to 104 atoms): 537 to 1,218 s each on 16 vCPUs (AMD EPYC, Intel Xeon).", "HSE06 levels in VASP, 4 runs (96 to 101 atoms): 149 to 223 s each on 16 vCPUs (AMD EPYC, Intel Xeon).", "r²SCAN optical spectrum in VASP, 4 runs (96 to 101 atoms): 440 to 911 s each on 16 vCPUs (AMD EPYC, Intel Xeon)."]}